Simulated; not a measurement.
{"formula": "RbKTcF6", "space_group": "P-31c", "property": "relaxed structure and formation energy", "method": {"name": "r²SCAN", "program": "dft", "known_error": "On oxides and halides in our tests, it missed measured formation enthalpies by 0.07 eV per atom and volumes by 1% on average. Its competing phases and elements may have used any of our builds. Put on one zero, their energies agreed within 0.13 meV per atom in nine of ten, but about one magnetic run in fifty ended in another state."}, "notes": ["A learned potential took the relaxation's first steps, and DFT finished it. No distortion of lower symmetry was looked for, except any that an order of spins or orbitals brings, so the crystal may be unstable against one.", "The hull is built from a list of measured and predicted phases of these elements, in the same method. Most of those were relaxed by a learned potential and then loosely by DFT, which in a few left the potential's cell as it was.", "In our tests the cohesive energies of 22 transition metals missed by 0.4 eV per atom on average, and a compound carries its elements' errors in proportion.", "The density takes Tc's mass number as 98.", "The formation energy is relative to bcc Rb, bcc K, hcp Tc and F₂ molecules.", "Our list of phases has no other structure of this formula, so none was compared.", "Technetium has no stable isotope, so this crystal is radioactive.", "r²SCAN can choose the wrong magnetic order, or give one to a crystal that really has none."], "caution": "Some of these results are doubtful; see the notes after them.", "structure": {"cell": {"a": 6.587, "c": 8.455}, "sites": [["Rb", "2c", "1/3", "2/3", 0.25], ["K", "2b", 0, 0, 0], ["Tc", "2d", "2/3", "1/3", 0.25], ["F", "12i", 0.0951, 0.4164, 0.6209]], "relaxed_in": "r²SCAN", "before_relaxation": {"source": "a calculated one from the Alexandria database", "space_group": "P-31c", "cell": {"a": 6.638, "c": 8.903}, "sites": [["Rb", "2c", "1/3", "2/3", 0.25], ["K", "2b", 0, 0, 0], ["Tc", "2d", "2/3", "1/3", 0.25], ["F", "12i", 0.0928, 0.4147, 0.6261]]}}, "values": {"formation_energy_eV_per_atom": -2.823, "energy_above_hull_meV_per_atom": 45, "cohesive_energy_eV_per_atom": 4.28, "band_gap_eV": 2.82, "gap_is_direct": false, "least_direct_gap_eV": 4.19, "density_g_per_cm3": 3.52, "volume_Å3_per_atom": 17.65, "magnetic_order": "ferromagnetic", "kind_of_order_is_decided_in_this_method": false, "net_moment_μB_per_formula_unit": 3.0, "dimensions_of_bonding": 3, "is_polar": false, "nearest_neighbours_Å": {"Tc–F": 1.95, "K–F": 2.69, "Rb–F": 2.81}, "neighbours": {"Rb": "6 F at 2.81 Å [6 more F at 3.52 Å]", "K": "6 F at 2.69 Å", "Tc": "6 F at 1.95 Å [TcF₆ octahedron, angles 86 to 92°]", "F": "1 Tc at 1.95 Å, 1 K at 2.69 Å and 1 Rb at 2.81 Å"}, "shortest_distances_of_other_pairs_Å": {"Rb–Tc": 3.8}, "lowest_mixture_of_other_formulas": [{"formula": "K2TcF6", "space_group": "P-3m1", "share_of_atoms": 0.5, "formation_energy_eV_per_atom": -2.863, "structure_is_from": "the Materials Project"}, {"formula": "Rb2TcF6", "space_group": "P-3m1", "share_of_atoms": 0.5, "formation_energy_eV_per_atom": -2.873}], "energy_above_that_mixture_meV_per_atom": 45}, "notes_on_the_results": {"notes": ["The lowest orders that were compared lie within 1 meV per magnetic atom of each other, so in this method the crystal would order only below about 10 K, if at all, unless other pairs of spins couple more strongly.", "The magnetic order is undecided, since the lowest states are too close to rank with confidence.", "The gap depends on the order: in r²SCAN and on the same k-points, another state, with opposed spins and no net moment, has a gap that is 0.07 eV wider.", "The band gap runs from the top of the valence bands at Γ in the majority spin to the bottom of the conduction bands at Γ in the other. The least direct gap within one spin lies at a point near k = (0.66, −0.33, 0.3). Here k is in the reciprocal axes of the conventional cell.", "Without a U, the gap in r²SCAN of a compound with moments on an open d shell can be several times too narrow."]}, "run_times": {"relaxation_and_ground_state": ["The learned potential PET-MAD, first guess at the structure, which DFT may not use (18 atoms): 15 s on 4 vCPUs (AMD EPYC).", "r²SCAN single point, 6 runs: from 7 s (18 atoms, 3×3×3 k-mesh, light settings) to 30 s (36 atoms, 12 k-points, spin-polarised, light settings) on 4 vCPUs (Intel Xeon), summing to 1.8 min.", "r²SCAN single point, 5 runs (spin-polarised): from 9 s (36 atoms, 12 k-points, light settings) to 21 s (18 atoms, 150 k-points) on 16 vCPUs, summing to 71 s.", "r²SCAN relaxation (18 atoms, 48 k-points, spin-polarised, 6 steps): 14 s on 16 vCPUs (Intel Xeon).", "r²SCAN single point with band energies, 3 runs (18 atoms, 150 k-points, spin-polarised): from 11 s (bands at 15 k-points) to 25 s (bands at 51 k-points) on 16 vCPUs (Intel Xeon), summing to 51 s.", "Together these used 44 vCPU-minutes."]}}